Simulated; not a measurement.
{"formula": "YAgSn2Se4", "space_group": "P2/m", "property": "Mössbauer parameters", "of": {"nucleus": "119Sn"}, "method": {"name": "r²SCAN+rVV10", "program": "dft", "known_error": "In our tests its isomer shifts missed 27 measured ones by 0.12 mm/s on average, and its splittings were typically a quarter off, and too large for tin(II)."}, "notes": ["The parameters are for atoms at rest. Velocities are for the γ ray of 23.87 keV. The splitting has the sign of eQVzz, for the excited level's tabulated quadrupole moment Q of −132 mb (Stone, IAEA, INDC(NDS)-0833, 2021). A site's number counts its element's sites in the structure's order.", "The isomer shift is against CaSnO₃ or SnO₂, from the density at the nucleus by a straight line that is fitted to the measured shifts of 27 sites. How well it ranks similar crystals hasn't been tested.", "Spin–orbit coupling is left out, which can move the gradients at and beside Sn. In our tests it moved some heavy elements' by next to nothing, and Bi's in Bi₂Se₃ by over half.", "The remaining notes are on the crystal's structure and ground state.", "r²SCAN+rVV10 puts Cu's and Ag's filled d levels too high, so such a compound's gap is typically 0.6 to 1.1 eV too narrow, and can close."], "structure": {"cell": {"a": 7.089, "b": 4.146, "c": 7.337, "beta": 109.34}, "sites": [["Ag", "1a", 0, 0, 0], ["Y", "1e", 0.5, 0.5, 0], ["Sn", "1f", 0, 0.5, 0.5], ["Sn", "1g", 0.5, 0, 0.5], ["Se", "2m", 0.259, 0, 0.7625], ["Se", "2n", 0.2474, 0.5, 0.2353]], "relaxed_in": "r²SCAN+rVV10", "starting_structure": "a calculated one from the Alexandria database"}, "values": {"sites": {"Sn1": {"isomer_shift_mm_per_s": 3.98, "quadrupole_splitting_mm_per_s": 0.31, "Vzz_1e21_V_per_m2": -3.67, "asymmetry": 0.21, "Vzz_axis": "towards a neighbouring Se"}, "Sn2": {"isomer_shift_mm_per_s": 3.84, "quadrupole_splitting_mm_per_s": -0.15, "Vzz_1e21_V_per_m2": 1.76, "asymmetry": 0.06, "Vzz_axis": "towards a neighbouring Se"}}, "mean_isomer_shift_mm_per_s": 3.91}, "ground_state": {"method": "r²SCAN+rVV10", "program": "dft", "energy_above_hull_meV_per_atom": 87, "magnetic_order": "none"}, "notes_on_the_results": {"notes": ["By Löwdin's projections, Sn1's valence shell holds 1.93 s and 1.59 p electrons, of which the p orbital along the axis of Vzz holds 0.55 electrons, and the two across it 0.52 each on average; Sn2's valence shell holds 1.92 s and 1.73 p electrons, of which the p orbital along the axis of Vzz holds 0.56 electrons, and the two across it 0.58 each on average. These counts move charge from anions to cations, so they compare only between sites with like neighbours, and to about 0.03 electron. In our tests an imbalance of under 0.2 electron followed the gradient poorly. In a few test crystals an s electron was worth about +3.6 mm/s of shift, and a p electron −0.4."]}, "run_times": {"this_property": ["r²SCAN+rVV10 single point with electric field gradients (8 atoms, 200 k-points): 26 s on 4 vCPUs (AMD EPYC).", "r²SCAN+rVV10 single point (8 atoms, 200 k-points): 33 s on 4 vCPUs (AMD EPYC).", "Together these used 3.9 vCPU-minutes."]}}